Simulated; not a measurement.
{"property": "formation energy and charge levels of a defect in a 2D semiconductor or insulator", "host": "monolayer ZrS₂ (1T)", "formula": "ZrS2", "defect": "an adatom of Zr", "symbol": "Zr_ad", "series": ["Adatoms on monolayer ZrS₂, with what is put in changing", "Monolayers with Zr as an adatom, with the host changing"], "method": "Plane-wave PAW DFT in our DFT code, on a free-standing monolayer that repeats only in its plane, with no symmetry and no vibrations. r²SCAN+rVV10 made 92 rough relaxations in a cell of 36 sites at one k-point, from different sites, remade bonds, random moves and net spins, and from the lowest neutral shapes among 120 relaxations in the learned potential PET-MAD and in another. r²SCAN+rVV10 relaxed the lowest few at each charge in the main cell of 108 sites at Γ, and HSE06, which has no dispersion here, relaxed the lowest few of those, and each charge's shape at the next. r²SCAN+rVV10 also tried HSE06's lowest. rev-vdW-DF2 relaxed only r²SCAN+rVV10's lowest, or failing that HSE06's. Each of these three functionals has its own lattice, which is held. Forces were brought under 0.025 eV/Å. The charges from −2 to +2 were tried. The screened hybrid is a single point on HSE06's structure. It is r²SCAN with a share of exact exchange that follows the sheet's calculated screening, from 9% at short range to 100% at long range. Spin–orbit coupling is only in the values that name it, which are single points with any moment along the normal. Each listed charge's lowest state in the main cell was tested by our DFT code's search for lower electronic states. A charged cell is corrected to a lone defect by our own form of the dielectric-slab correction (after Komsa and others, Phys. Rev. X 4, 031044), with r²SCAN+rVV10's static polarisabilities and the far atoms' potentials.", "lab_check_and_known_error": "This kind missed its lab check for levels, sites and ionisation energies, and passed it for the type of doping. The levels were measured by tunnelling in Mo and W dichalcogenides on substrates, while these sheets are free, and are themselves uncertain by 0.1 to 0.35 eV. With spin–orbit shifts added, HSE06's one-electron levels missed 21 measured depths by 0.30 eV on average (14% of the gap, against a mark of 10%), mostly by being shallower, and ordered 87% of clearly different pairs rightly. Its charge transition levels missed 12 by 0.29 eV (15%), the screened hybrid's by 0.27 (14%), and both ordered only 55% rightly. HSE06 had the measured type of doping in 24 of 26 cases, and the site, shape or spin in 10 of 14, some of them measured on thicker crystals, and two hosts' ionisation energies missed by 3% on average. Before doubtful measurements were set aside those were 25 of 29, 10 of 15 and, for three hosts, 6%. No formation energy was checked against a measurement. In r²SCAN+rVV10, and mostly in Mo and W dichalcogenides, a cell about twice as large moved formation energies and levels by 0.02 eV on average (under 1% of the mean energy or gap), though a shallow carrier's can move by 0.2. In that functional VASP repeated 49 formation energies to 0.02 eV on average (0.7% of their mean size), and 99 levels to under 0.01 eV (0.3% of the gap). In 59 cases from across this kind, a search with three times the starts found an HSE06 state that was over 0.1 eV lower (4% of a typical gap) at 10 of 195 charges, by up to 0.85 eV, though at none in a Mo or W dichalcogenide.", "definitions": "A defect counts as named while its guests stay near their sites and no other atom leaves its own by most of a bond. Other defects of the same atoms, such as swaps, weren't searched in full. Charge transition levels are thermodynamic, between the lowest shapes and spins found at each charge, and include the weakly screened energy of charging a sheet in vacuum. Of the band gaps, only the screened hybrid's and G₀W₀'s have that energy too, so a level just beyond another method's edge (a negative depth) can be inside a free sheet's gap. The screened hybrid's depths can be a few tenths of an eV too large, as its gap is mostly wider than G₀W₀'s and lacks spin–orbit coupling. A substrate or a dielectric would narrow the gap, and make donors and acceptors shallower. A carrier spreads over the cell if its mean weight on the outer half of the atoms is over 60% of that on all. A charge that is only such a carrier isn't counted, and a method that doesn't hold a charge has no value for its levels. A defect that is positive at mid-gap acts as a donor, and one that is negative as an acceptor, while a neutral one may still be a deep trap. There two charges are given where a level lies within 0.1 eV, and a neutral defect's spread carrier counts as given up. The screening length is 2π times the in-plane polarisability. One-electron levels are Kohn–Sham eigenvalues above that method's valence band, aligned by the far atoms with no charge correction. They're among the ten bands on either side of the last filled one, less those that spread over the cell. Without spin or spin–orbit coupling each holds two electrons. HSE06's solid reservoirs have r²SCAN+rVV10's cells, which are scaled to its own minimum unless they hold layers, chains or molecules. In a limit that is rich in one of the host's elements, the monolayer sets the other's, and no further compound is considered. A method in which the monolayer is unstable against its elements has no such limits. Heights count from the bent sheet, and nearest atoms are in Å from the defect's middle, with z along the normal. Moments are Hirshfeld's. A small v is a vacancy.", "notes": ["Zr_ad(+2) has another spin within 0.05 eV in HSE06, so its spin is undecided.", "Zr_ad(0) has another spin within 0.05 eV in HSE06, so its spin is undecided.", "The charge +3 wasn't tried, and may be stable too."], "host_values": {"lattice_constants_Å": {"HSE06": [3.678], "r²SCAN+rVV10": [3.678], "rev-vdW-DF2": [3.664]}, "bonds_in_HSE06_Å": {"Zr–S": [2.56]}, "band_gap_eV": {"HSE06": 2.05, "screened hybrid": 2.86, "r²SCAN+rVV10": 1.54, "rev-vdW-DF2": 1.14, "r²SCAN+rVV10 with spin–orbit coupling": 1.49, "G₀W₀ from r²SCAN, on HSE06's structure": 2.77}, "valence_band_from_the_vacuum_eV": {"HSE06": -7.11, "screened hybrid": -7.51, "r²SCAN+rVV10": -6.8, "rev-vdW-DF2": -6.59, "r²SCAN+rVV10 with spin–orbit coupling": -6.76}, "static_screening_length_in_r²SCAN+rVV10_Å": 122.3, "carriers_trapped_by_the_perfect_sheet": {"about": "In the same cells and methods, the sheet with no defect was searched for a pair of holes or of electrons that traps itself, from joined atoms and broken bonds, and in HSE06 for a single carrier, from a few distortions. A positive depth means that they are lower trapped than in the band, and a negative one that the state is metastable. No barrier to trapping was calculated, and none of this was checked against a measurement.", "states": [{"carriers": "two holes", "structure_in_HSE06": "Of the host's atoms, these have drawn together: S–S from 3.68 to 2.08 Å. Of the host's atoms, these have drawn apart: S–Zr from 2.56 to 3.67 Å (×2). The sheet bends by 0.3 Å across the cell.", "transition": "(+2/0)", "above_the_valence_band_eV": {"HSE06": -0.04, "screened hybrid": 0.24, "r²SCAN+rVV10": -0.44}}]}, "formation_energy_eV_per_formula_unit": {"HSE06": -5.29, "r²SCAN+rVV10": -5.19, "rev-vdW-DF2": -4.7}}, "formation_energy_when_neutral_eV": {"from hcp Zr": {"HSE06": 0.4, "r²SCAN+rVV10": 0.38, "rev-vdW-DF2": 0.2}, "Zr-rich": {"HSE06": 0.4, "r²SCAN+rVV10": 0.38, "rev-vdW-DF2": 0.2}, "S-rich": {"HSE06": 5.69, "r²SCAN+rVV10": 5.57, "rev-vdW-DF2": 4.9}}, "energy_released_as_the_free_neutral_atom_joins_the_sheet_eV": {"HSE06": 5.3, "r²SCAN+rVV10": 5.57, "rev-vdW-DF2": 6.15}, "charge_with_the_Fermi_level_at_mid_gap": {"HSE06": "+2 or +1", "screened hybrid": "+2 or +1", "r²SCAN+rVV10": "+2 or +1", "rev-vdW-DF2": "+1"}, "charges_stable_within_the_gap": {"HSE06": [2, 1, 0, -1], "screened hybrid": [2, 1, 0, -1, -2]}, "charge_transition_levels": [{"transition": "(+2/+1)", "from_the_vacuum_eV": {"HSE06": -6.08, "screened hybrid": -6.1, "r²SCAN+rVV10": -6.12, "rev-vdW-DF2": -6.2, "r²SCAN+rVV10 with spin–orbit coupling": -6.12}, "above_the_valence_band_eV": {"HSE06": 1.03, "screened hybrid": 1.41, "r²SCAN+rVV10": 0.68, "rev-vdW-DF2": 0.4, "r²SCAN+rVV10 with spin–orbit coupling": 0.64}, "below_the_conduction_band_eV": {"HSE06": 1.03, "screened hybrid": 1.45, "r²SCAN+rVV10": 0.86, "rev-vdW-DF2": 0.74, "r²SCAN+rVV10 with spin–orbit coupling": 0.86}}, {"transition": "(+1/0)", "from_the_vacuum_eV": {"HSE06": -5.69, "screened hybrid": -5.69, "r²SCAN+rVV10": -5.7, "rev-vdW-DF2": -5.91, "r²SCAN+rVV10 with spin–orbit coupling": -5.7}, "above_the_valence_band_eV": {"HSE06": 1.42, "screened hybrid": 1.82, "r²SCAN+rVV10": 1.1, "rev-vdW-DF2": 0.68, "r²SCAN+rVV10 with spin–orbit coupling": 1.06}, "below_the_conduction_band_eV": {"HSE06": 0.63, "screened hybrid": 1.04, "r²SCAN+rVV10": 0.44, "rev-vdW-DF2": 0.45, "r²SCAN+rVV10 with spin–orbit coupling": 0.44}}, {"transition": "(0/-1)", "from_the_vacuum_eV": {"HSE06": -5.37, "screened hybrid": -5.37, "r²SCAN+rVV10": -5.39, "rev-vdW-DF2": -5.55, "r²SCAN+rVV10 with spin–orbit coupling": -5.39}, "above_the_valence_band_eV": {"HSE06": 1.74, "screened hybrid": 2.13, "r²SCAN+rVV10": 1.41, "rev-vdW-DF2": 1.04, "r²SCAN+rVV10 with spin–orbit coupling": 1.37}, "below_the_conduction_band_eV": {"HSE06": 0.32, "screened hybrid": 0.72, "r²SCAN+rVV10": 0.12, "rev-vdW-DF2": 0.1, "r²SCAN+rVV10 with spin–orbit coupling": 0.13}}, {"transition": "(-1/-2)", "from_the_vacuum_eV": {"HSE06": -5.02, "screened hybrid": -5.03, "r²SCAN+rVV10": -5.05, "rev-vdW-DF2": -5.21, "r²SCAN+rVV10 with spin–orbit coupling": -5.05}, "above_the_valence_band_eV": {"HSE06": 2.09, "screened hybrid": 2.48, "r²SCAN+rVV10": 1.75, "rev-vdW-DF2": 1.39, "r²SCAN+rVV10 with spin–orbit coupling": 1.7}, "below_the_conduction_band_eV": {"HSE06": -0.03, "screened hybrid": 0.38, "r²SCAN+rVV10": -0.21, "rev-vdW-DF2": -0.25, "r²SCAN+rVV10 with spin–orbit coupling": -0.21}}], "agreement_of_the_methods": "HSE06, r²SCAN+rVV10 and rev-vdW-DF2 agree on the sign of the formation energy from the elements, and span 0.20 eV, or 50% of the largest. HSE06, screened hybrid, r²SCAN+rVV10 and rev-vdW-DF2 agree on its charge at mid-gap, though a level lies close to there. From the vacuum, the 4 functionals' (+2/+1) levels span 0.12 eV, or 6% of HSE06's gap. From the vacuum, the 4 functionals' (+1/0) levels span 0.22 eV, or 11% of HSE06's gap. From the vacuum, the 4 functionals' (0/-1) levels span 0.18 eV, or 9% of HSE06's gap. From the vacuum, the 4 functionals' (-1/-2) levels span 0.19 eV, or 9% of HSE06's gap.", "states": [{"charge": 2, "method": "HSE06", "net_spin_μB": 2, "structure": "One Zr lies 1.13 Å beyond the sheet's outer plane of atoms, in line with a site of S on the sheet's far side along the normal, with 3 S at 2.41 Å and 3 Zr at 3.27, 3.50 and 3.54 Å.", "largest_moments_μB": ["Zr 0.96", "Zr 0.26", "S 0.10", "S 0.08", "Zr 0.08", "S 0.05"], "Bader_charges_e": ["Zr +1.70"], "one_electron_levels_in_the_gap_eV": {"HSE06": ["0.84: up, filled, 64% on Zr, 36% on S", "1.17: up, filled, 62% on Zr, 38% on S", "1.89: up, empty, 59% on Zr, 41% on S", "1.93: down, empty, 60% on Zr, 40% on S"], "r²SCAN+rVV10 with spin–orbit coupling": ["0.71: filled", "0.97: filled", "1.32: empty", "1.38 (×2): empty", "1.41: empty"]}, "charge_correction_eV": 2.12, "nearest_atoms": ["Zr 0.00 0.00 2.52", "S -0.14 -2.16 1.48", "S 1.82 1.19 1.48", "S -1.89 1.07 1.47", "Zr 1.79 -1.04 0.00", "Zr -0.06 2.22 -0.18", "Zr -1.98 -1.07 -0.22"], "next_states_found": [{"higher_by_eV": {"HSE06": 0.03}, "net_spin_μB": 0, "structure": "One Zr lies 1.25 Å beyond the sheet's outer plane of atoms, in line with a site of Zr along the normal, with 3 S at 2.43 Å and 1 Zr at 2.80 Å. The sheet bends by 0.2 Å across the cell."}, {"higher_by_eV": {"HSE06": 0.03}, "net_spin_μB": 0, "structure": "One Zr lies 1.11 Å beyond the sheet's outer plane of atoms, in line with a site of S on the sheet's far side along the normal, with 3 S at 2.38 and 2.40 (×2) Å and 3 Zr at 3.13 and 3.58 (×2) Å. Its moments are opposed (a broken-symmetry state), so this isn't a true gap between multiplets."}]}, {"charge": 1, "method": "HSE06", "net_spin_μB": 3, "structure": "One Zr lies 1.06 Å beyond the sheet's outer plane of atoms, in line with a site of S on the sheet's far side along the normal, with 3 S at 2.42 Å and 3 Zr at 3.31 Å.", "largest_moments_μB": ["Zr 1.12", "Zr 0.25", "Zr 0.25", "Zr 0.25", "S 0.11", "S 0.11", "S 0.11"], "Bader_charges_e": ["Zr +1.60"], "one_electron_levels_in_the_gap_eV": {"HSE06": ["0.76: up, filled, 63% on Zr, 37% on S", "1.03 (×2): up, filled, 59% on Zr, 41% on S", "1.91 (×3): down, empty, 60% on Zr, 40% on S"], "r²SCAN+rVV10 with spin–orbit coupling": ["0.64: filled", "0.90 (×2): filled", "1.36 (×3): empty"]}, "charge_correction_eV": 0.63, "nearest_atoms": ["Zr 0.00 0.00 2.49", "S 0.00 -2.22 1.51", "S 1.92 1.11 1.51", "S -1.92 1.11 1.51", "Zr 1.86 -1.07 -0.03", "Zr 0.00 2.15 -0.03", "Zr -1.86 -1.07 -0.03", "S 0.00 0.00 -1.41"], "next_states_found": [{"higher_by_eV": {"HSE06": 0.14}, "net_spin_μB": 1, "structure": "One Zr lies 1.05 Å beyond the sheet's outer plane of atoms, in line with a site of S on the sheet's far side along the normal, with 3 S at 2.41 Å and 3 Zr at 3.31 Å."}]}, {"charge": 0, "method": "HSE06", "net_spin_μB": 2, "structure": "One Zr lies 1.02 Å beyond the sheet's outer plane of atoms, in line with a site of S on the sheet's far side along the normal, with 3 S at 2.42 Å and 3 Zr at 3.20 Å.", "largest_moments_μB": ["Zr 0.58", "Zr 0.22", "Zr 0.22", "Zr 0.21", "S 0.07", "S 0.07", "Zr 0.07"], "Bader_charges_e": ["Zr +1.47"], "one_electron_levels_in_the_gap_eV": {"HSE06": ["0.84: up, filled, 61% on Zr, 39% on S", "0.97 (×2): up, filled, 61% on Zr, 39% on S", "1.08: down, filled, 63% on Zr, 37% on S", "1.82 (×2): down, empty, 62% on Zr, 38% on S"], "r²SCAN+rVV10 with spin–orbit coupling": ["0.72: filled", "0.82 (×2): filled", "0.89: filled", "1.29 (×2): empty"]}, "nearest_atoms": ["Zr 0.00 0.00 2.46", "S 1.95 1.13 1.56", "S 0.00 -2.25 1.56", "S -1.95 1.12 1.56", "Zr 1.77 -1.02 0.00", "Zr 0.00 2.05 0.00", "Zr -1.77 -1.02 -0.01"], "next_states_found": [{"higher_by_eV": {"HSE06": 0.02}, "net_spin_μB": 0, "structure": "One Zr lies 1.04 Å beyond the sheet's outer plane of atoms, in line with a site of S on the sheet's far side along the normal, with 3 S at 2.41 Å and 3 Zr at 3.13 (×2) and 3.54 Å."}, {"higher_by_eV": {"HSE06": 0.06}, "net_spin_μB": 0, "structure": "One Zr lies 1.03 Å beyond the sheet's outer plane of atoms, in line with a site of S on the sheet's far side along the normal, with 3 S at 2.41 Å and 3 Zr at 3.12 and 3.29 (×2) Å. Its moments are opposed (a broken-symmetry state), so this isn't a true gap between multiplets."}]}, {"charge": -1, "method": "HSE06", "net_spin_μB": 1, "structure": "One Zr lies 1.02 Å beyond the sheet's outer plane of atoms, in line with a site of S on the sheet's far side along the normal, with 3 S at 2.42 Å and 3 Zr at 3.14 (×2) and 3.25 Å.", "largest_moments_μB": ["Zr 0.28", "Zr 0.24", "Zr 0.06", "Zr 0.05"], "Bader_charges_e": ["Zr +1.41"], "one_electron_levels_in_the_gap_eV": {"HSE06": ["0.90: up, filled, 63% on Zr, 37% on S", "1.07: up, filled, 62% on Zr, 38% on S", "1.13: up, filled, 64% on Zr, 36% on S", "1.02: down, filled, 64% on Zr, 36% on S", "1.22: down, filled, 65% on Zr, 35% on S", "1.81: down, empty, 62% on Zr, 38% on S"], "r²SCAN+rVV10 with spin–orbit coupling": ["0.76: filled", "0.85: filled", "0.90: filled", "0.95: filled", "1.04: filled", "1.27: empty"]}, "charge_correction_eV": 0.27, "nearest_atoms": ["Zr 0.00 0.00 2.47", "S -0.06 -2.24 1.57", "S -1.97 1.07 1.57", "S 1.93 1.12 1.54", "Zr 1.73 -1.03 0.06", "Zr -0.03 2.01 0.06", "Zr -1.81 -1.05 -0.02", "S -0.01 -0.01 -1.50"]}, {"charge": -2, "method": "HSE06", "net_spin_μB": 0, "structure": "One Zr lies 1.01 Å beyond the sheet's outer plane of atoms, in line with a site of S on the sheet's far side along the normal, with 3 S at 2.41 Å and 3 Zr at 3.14 Å.", "Bader_charges_e": ["Zr +1.35"], "one_electron_levels_in_the_gap_eV": {"HSE06": ["0.99: filled, 65% on Zr, 35% on S", "1.23 (×2): filled, 65% on Zr, 35% on S"], "r²SCAN+rVV10 with spin–orbit coupling": ["0.81 (×2): filled", "1.02 (×4): filled"]}, "charge_correction_eV": 1.45, "nearest_atoms": ["Zr 0.00 0.00 2.46", "S 1.94 1.12 1.56", "S 0.00 -2.24 1.56", "S -1.94 1.12 1.56", "Zr 1.75 -1.01 0.06", "Zr 0.00 2.02 0.06", "Zr -1.75 -1.01 0.06", "S 0.00 0.00 -1.50"]}], "lowest_neutral_shapes_of_the_search": [{"method": "r²SCAN+rVV10, roughly, in the small cell", "above_the_lowest_eV": 0.0, "net_spin_μB": 2, "structure": "One Zr lies 1.01 Å beyond the sheet's outer plane of atoms, in line with a site of S on the sheet's far side along the normal, with 3 S at 2.43 Å and 3 Zr at 3.20 Å."}, {"method": "r²SCAN+rVV10, roughly, in the small cell", "above_the_lowest_eV": 0.04, "net_spin_μB": 0, "structure": "One Zr lies 1.05 Å beyond the sheet's outer plane of atoms, in line with a site of S on the sheet's far side along the normal, with 3 S at 2.41 Å and 3 Zr at 3.15 (×2) and 3.53 Å."}, {"method": "r²SCAN+rVV10, roughly, in the small cell", "above_the_lowest_eV": 0.65, "net_spin_μB": 2, "structure": "One Zr lies 0.47 Å beyond the sheet's outer plane of atoms, in line with a site of S on the sheet's far side along the normal, with 4 S at 2.39, 2.42 (×2) and 2.73 Å and 3 Zr at 3.05 and 3.15 (×2) Å."}, {"method": "r²SCAN+rVV10, roughly, in the small cell", "above_the_lowest_eV": 0.69, "net_spin_μB": 2, "structure": "One Zr lies 1.20 Å beyond the sheet's outer plane of atoms, in line with a site of Zr along the normal, with 3 S at 2.44 Å and 1 Zr at 2.76 Å."}], "run_times": ["r²SCAN+rVV10 single point in our DFT code (36 atoms): 11 s on 4 vCPUs (AMD EPYC).", "r²SCAN+rVV10 rough relaxations of the search, up to eight in turn, in our DFT code, 16 runs (37 atoms): 59 to 3,320 s each on 4 vCPUs (AMD EPYC).", "relaxations with a learned potential, and not DFT (37 atoms): 17 s on one shared H100.", "relaxations with the learned potential PET-MAD, and not DFT (37 atoms): 97 s on 16 vCPUs (AMD EPYC).", "r²SCAN+rVV10 single point in our DFT code, 7 runs (108 to 109 atoms): 29 to 125 s each on 16 vCPUs (AMD EPYC).", "r²SCAN+rVV10 relaxation in our DFT code, 11 runs (109 atoms): 66 to 195 s each on 16 vCPUs (AMD EPYC, Intel Xeon).", "HSE06 single point in our DFT code (108 atoms): 15 s on one H200.", "HSE06 relaxation in our DFT code, 16 runs (109 atoms): 10 to 31 s each on one H200.", "HSE06 search for a lower electronic state in our DFT code, 5 runs (109 atoms): 27 to 40 s each on one H200.", "HSE06 search for a lower electronic state in our DFT code, 2 runs (109 atoms): 1,483 to 1,982 s each on 16 vCPUs (AMD EPYC).", "r²SCAN+rVV10 search for a lower electronic state in our DFT code, 7 runs (109 atoms): 198 to 867 s each on 16 vCPUs (AMD EPYC, Intel Xeon).", "screened hybrid single point in our DFT code (108 atoms): 24 s on one H100.", "screened hybrid single point with a search for a lower electronic state in our DFT code, 5 runs (109 atoms): 47 to 109 s each on one H200.", "rev-vdW-DF2 single point in our DFT code (108 atoms): 21 s on 16 vCPUs (AMD EPYC).", "rev-vdW-DF2 relaxation with a search for a lower electronic state in our DFT code, 5 runs (109 atoms): 89 to 189 s each on 16 vCPUs (AMD EPYC).", "r²SCAN+rVV10 spin–orbit single point in our DFT code (108 atoms): 16 s on one H200.", "r²SCAN+rVV10 spin–orbit single point with a search for a lower electronic state in our DFT code, 5 runs (109 atoms): 19 to 32 s each on one H200."]}